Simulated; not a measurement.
{"fragment": "CH3C(CH2)CH3", "formula": "C4H8", "covered_by": "B*, 26 in the cell, or 23.2 a nm²", "face": "Mo(110)", "about": "Part of a network of reactions for the thermal atomic layer deposition of Mo on itself. The slab was cut from the crystal at rev-vdW-DF2's lattice (a = 3.149 Å), and is 6.7 Å thick, with its lowest 50% of atoms held. In rev-vdW-DF2's tests of this slab with Cl, CO and an adatom, a finer k-mesh than the energies' moved an energy of adsorption by up to 0.03 eV (1.5%), a wider cell (where the site was the same) by 0.02 eV (0.8%), and more held layers by 0.02 eV (0.9%), where the percentages are of those energies' mean size. ", "method": "Plane-wave PAW DFT in our DFT code. rev-vdW-DF2 made the structures and vibrations, from starts that learned potentials proposed, and r²SCAN+rVV10, optB88-vdW and RPBE are single points on those structures. optB88-vdW is close kin to rev-vdW-DF2, so their agreement shows little. RPBE has no dispersion, so it binds large fragments too weakly, to the slab and to each other. A star marks what is adsorbed. Energies are electronic, with no zero-point energy unless they say so. PET-MAD ran with D3 dispersion. The slab is Mo64, with its lowest 32 atoms held, in a cell of 1.12 nm² by 25 Å, with a dipole correction. Its k-mesh is 2×2 shifted for structures and 3×3 for energies, which are extrapolated from a Gaussian smearing of 0.2 eV. Each energy had a search for lower electronic states. rev-vdW-DF2's also tested for a magnet, and the other methods have spin only where it found one. In a bond or a structure the slab's atoms are marked (s) and the layer's (l), and z is from the slab's highest atom under the layer alone. Atoms count as bonded within 1.22 times the sum of their covalent radii plus 0.1 Å, and hollows of different stacking aren't told apart. Wavenumbers are with the slab held still, so by the reduced mass the stretch of a bond to one of its atoms is too low, by up to about half where that atom is much the lighter. The layer is held still too, so the stretch of a heavy atom's bond to one of its light atoms can be several times too low. The layer serves as the surface. Its atoms stay near their places in the lowest arrangement found in which all touch the slab, and none of the slab's moves by over about 1.8 Å. Each energy is taken against that layer alone. Whatever the equation names is added to the whole layer. Whether such a layer would form, or last at a process's temperature, isn't tested here.", "the_layer_alone_in_rev-vdW-DF2": {"copies_by_their_bonds": {"B to 3 Mo": 22, "B to 4 Mo": 4}, "contacts_of_bonding_length_between_copies": {"B–B": 40}}, "known_errors": ["Against 9 binding energies of H, O and small molecules on Ru, Rh and Ir, derived from measurements, the mean absolute error was 0.33 eV (29% of the mean size) in rev-vdW-DF2, 0.49 (43%) in r²SCAN+rVV10, 0.33 (29%) in optB88-vdW and 0.29 (25%) in RPBE. In rev-vdW-DF2, all of them were too strong. RPBE's error is mostly that of NH₃ and two alkanes, which it binds too weakly or not at all. In rev-vdW-DF2, 7 differences between them of over 0.2 eV (0.61 on average) were 25% off, and 100% had the right sign. So rev-vdW-DF2 missed our pass mark (0.2 eV and 25%, with differences under 50% off and 85% right in sign). Trends between faces are barely tested. No measured case had a halogen, a precursor or a large ligand, or was on Mo or a compound.", "That check is of clean faces. Among spectators only two values were checked, water's binding among O on Ru and CO's barrier to burning among O on Rh (with 0.44 of a layer, against the measured 0.5), and the mean absolute error was 0.18 eV (20% of the mean size) in rev-vdW-DF2, 0.33 (37%) in r²SCAN+rVV10, 0.18 (21%) in optB88-vdW and 0.27 (30%) in RPBE. These are too few for a pass.", "A lower arrangement may exist. A fragment that is no step's reactant has seldom had such a start.", "Of 161 random states and tops on covered faces, a search twice as long from another seed found one lower by over 0.1 eV for 29 (18%), by 1.12 eV at most, and only a higher one for 25. It found one for 1 of the 2 that had none.", "In 14 random cases with no spin in the narrower cells, VASP's r²SCAN+rVV10 gave the saddles' heights over their two ends within 0.008 eV of this program's on average (1.0% of their mean size), and 0.04 eV at worst."], "search": "The learned potential PET-MAD relaxed 112 starts, and then 64 changes to the lowest. Another learned potential relaxed the lowest again, with more starts. DFT relaxed 4 of the proposed structures.", "reaction": "CH3C(CH2)CH3(g) → CH3C(CH2)CH3*", "its_energy_eV": {"covered": {"rev-vdW-DF2": -1.57, "r²SCAN+rVV10": -1.61, "optB88-vdW": -1.51, "RPBE": -0.4, "range": "1.21 eV, 95% of their mean size (0.10 eV without RPBE)", "signs": "agree"}, "clean": {"rev-vdW-DF2": -1.6, "r²SCAN+rVV10": -1.81, "optB88-vdW": -1.51, "RPBE": -0.38}}, "rise_from_the_clean_face_eV": {"rev-vdW-DF2": 0.03, "r²SCAN+rVV10": 0.2, "optB88-vdW": 0.0, "RPBE": -0.03, "range": "0.23 eV, of values near zero (0.20 eV without RPBE)", "signs": "too near zero to tell"}, "in_rev-vdW-DF2": {"bonded": "C to 1 B (×2)", "bonded_on_the_clean_face": "C to 3 Mo; H to 1 Mo; C to 1 Mo", "bonds_to_the_slab_Å": {"C1–B(l)": [1.61], "C4–B(l)": [1.71]}, "own_bonds_Å": {"C1–C4": 1.55, "C4–C5": 1.53, "C4–C9": 1.53}, "bader_charge_e": -0.75, "bader_charges_e": {"C1": -0.54, "C4": -0.29, "C5": 0.03, "C9": 0.02}, "work_function_eV": {"the_layer_alone": 5.95, "with_it": 5.42}, "structure_Å": "C1 0.00 0.00 3.01; H2 0.49 0.75 3.66; H3 0.59 -0.93 3.05; C4 -1.48 -0.26 3.39; C5 -1.67 -1.50 4.27; H6 -1.22 -1.31 5.26; H7 -2.73 -1.72 4.42; H8 -1.18 -2.39 3.85; C9 -2.06 0.94 4.15; H10 -1.56 1.02 5.13; H11 -3.14 0.81 4.33; H12 -1.92 1.89 3.63; B(l) -0.20 0.46 1.48; B(l) -2.04 -0.36 1.79"}, "run_times": ["a search for a fragment's layers with the learned potential PET-MAD (90 atoms): 1,291 s on 16 vCPUs (AMD EPYC).", "anneals by molecular dynamics, and relaxations with a learned potential, and not DFT (90 atoms): 108 s on one shared H100.", "relaxations with a learned potential, and not DFT, 2 runs (90 to 102 atoms): 1 to 16 s each on one shared H100.", "rev-vdW-DF2 relaxation of a slab in our DFT code, 9 runs (90 to 102 atoms): 45 to 341 s each on 16 vCPUs (AMD EPYC, Intel Xeon).", "rev-vdW-DF2 single point on a slab in our DFT code, with a search for lower electronic states, 4 runs (90 to 102 atoms): 34 to 449 s each on 16 vCPUs (AMD EPYC, Intel Xeon).", "a search for a fragment's poses with the learned potential PET-MAD (102 atoms): 515 s on 16 vCPUs (AMD EPYC).", "r²SCAN+rVV10 single point on a slab in our DFT code, with a search for lower electronic states, 2 runs (90 to 102 atoms): 268 to 380 s each on 16 vCPUs (Intel Xeon).", "optB88-vdW single point on a slab in our DFT code, with a search for lower electronic states, 2 runs (90 to 102 atoms): 74 to 79 s each on 16 vCPUs (AMD EPYC, Intel Xeon).", "RPBE single point on a slab in our DFT code, with a search for lower electronic states, 2 runs (90 to 102 atoms): 93 to 146 s each on 16 vCPUs (Intel Xeon).", "rev-vdW-DF2 force constants of an adsorbate by finite differences in our DFT code, 2 runs (102 atoms): 620 to 1,388 s each on 16 vCPUs (AMD EPYC, Intel Xeon)."]}